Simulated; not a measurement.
{"formula": "ZnO", "space_group": "P6_3mc", "property": "point defect", "of": {"defect": "O vacancy"}, "method": {"name": "HSE06 supercell at one k-point, with the atoms relaxed from where r²SCAN left them after a search in PBEsol, and corrected for its size, with r²SCAN's changes of energy in a larger supercell of 140 atoms", "program": "VASP 6.6.1, with our DFT code for the band gap and the permittivities, and pydefect 0.10.1 for the correction", "known_error": "Seven anion vacancies' levels were 0.5 eV from measured ones on average; those tests had no larger supercell and no relaxation in the hybrid."}, "notes": ["Charges from +2 to 0 were calculated, in a supercell of 72 atoms whose images lie 9.7 Å apart. There, at one mean-value k-point, away from Γ, VASP relaxed seven defect structures with PBEsol, and then, with r²SCAN, the best at each charge that the defect held. A relaxation stops, often at its first step in the second functional, once it is predicted to gain under 4 meV more in the first or 8 meV in the second, and that gain is counted. One that runs out of steps may have up to 50 meV left. The size correction (after Kumagai and Oba) uses a static permittivity of 8.8 to 9.7 by axis.", "The remaining notes are on the crystal's structure and ground state.", "The gap of an oxide of Zn, Cd, In or tetravalent Sn in r²SCAN is often half the real one."], "caution": "Some of these results are doubtful; see the notes after them.", "values": {"host_band_gap_eV": 2.53, "stable_charges": [2, 0], "further_charges_may_be_stable": true, "transition_levels": [{"charges": "+2/0", "above_valence_band_eV": 1.51, "below_conduction_band_eV": 1.02}]}, "structure": {"cell": {"a": 3.235, "c": 5.212}, "sites": [["Zn", "2b", "1/3", "2/3", 0], ["O", "2b", "1/3", "2/3", 0.3795]], "relaxed_in": "r²SCAN", "starting_structure": "a measured one from the Crystallography Open Database"}, "ground_state": {"method": "r²SCAN", "program": "our DFT code", "energy_above_hull_meV_per_atom": 0, "magnetic_order": "none"}, "notes_on_the_results": {"notes": ["VASP then relaxed the perfect cell and three of the defect's structures in HSE06, on the same lattice. The perfect cell's atoms hardly moved. The valence-band top is the perfect cell's highest level, moved by r²SCAN's step from its k-point to the true top, and the gap of 2.5 eV is HSE06's by our DFT code.", "With r²SCAN, VASP also relaxed the states that are stable or nearly so in a larger supercell, of 140 atoms whose images lie 12.4 Å apart, and corrected them likewise. That changed their energies by −0.09 eV at +2, +0.02 eV at +1 and +0.01 eV at 0. HSE06 wasn't run in that cell, and its energies at those charges are given the same changes.", "As the Fermi level rises through the gap, the defect's charge goes from +2 to 0. (+2/0) lies 1.51 eV above the valence-band top and 1.02 eV below the conduction-band bottom. It takes more than one electron at once (negative U), and there the charge +1 lies 0.27 eV higher. No negative state was found to be stable in the gap.", "Counting from the valence-band top, the study from r²SCAN's energies, in the same gap, has (+2/0) at 1.50 eV.", "At a charge of +2, its 4 nearest Zn (at first 1.97 Å away) move about 0.45 Å outwards. At a charge of 0, its 4 nearest Zn (at first 1.97 Å away) move about 0.2 Å inwards.", "The defect's own relaxation in HSE06 gained 0.01 eV at +2, 0.01 eV at +1 and 0.02 eV at 0.", "The following capture's numbers are only for information, and aren't settled, since one of its two states isn't counted as stable. At a charge of +1 the defect can capture an electron from the conduction-band bottom, which frees 1.28 eV. The atoms then move, by 4.8 amu^½ Å in mass-weighted distance, and give 1.05 eV to phonons, so the emission peaks at 0.23 eV. Of that relaxation, 0.22 eV is the correction for the cell's size, mostly for the ions' polarisation beyond it. The motion and its forces are only those within the cell. By the forces that set off that motion, the phonons' mean energy is 28 meV, and so the Huang–Rhys factor is 37. That makes the band 0.41 eV wide at half its height in the cold, and 0.58 eV at 300 K. The two states' parabolas cross 0.01 eV up, which is the classical barrier to capture without light. Any error in HSE06's gap passes into these energies. This capture is at the level (+1/0), 1.24 eV above the valence-band top and 1.28 eV below the conduction-band bottom. That isn't among the levels above, since the state at a charge of +1 misses being stable by 0.27 eV where it comes nearest. In that state, with one unpaired electron, its 4 nearest Zn (at first 1.97 Å away) move about 0.1 Å outwards.", "No run was made at a negative charge, since the search stops where PBEsol shows no level of the defect's own for more electrons, so such a state isn't ruled out.", "HSE06 often makes so wide a gap too narrow, by a few tenths of an eV or, in the widest, by over 2 eV, so levels may lie further from one edge or both than is given, and one just inside the true gap may be missed."]}, "run_times": {"this_property": ["Our DFT code, r²SCAN single point (4 atoms, 245 k-points): 4 s on 4 vCPUs (Intel Xeon Platinum 8488C).", "Our DFT code, HSE06 single point with band energies (4 atoms, 405 k-points, bands at 1 k-point): 16 s on 16 vCPUs (AMD EPYC).", "Our DFT code, r²SCAN single point with band energies (4 atoms, 486 k-points, bands at 4 k-points): 6 s on 4 vCPUs (Intel Xeon Platinum 8488C).", "Our DFT code, r²SCAN DFPT Γ-point phonons, permittivity and Born charges with their ground state (4 atoms, 600 k-points, 600-point k-mesh for the density and further k-points of its own for the field's response): 44 s on 4 vCPUs (Intel Xeon).", "pydefect, finite-size charge corrections, 11 runs: 2 to 3 s each on 4 vCPUs, summing to 30 s.", "Its runs, timed or not, include those on the perfect crystal, and the semilocal search for the defect's structures."]}}